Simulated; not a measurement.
{"formula": "Cs3H2I3", "space_group": "P-1", "property": "effective masses", "method": {"name": "r²SCAN+rVV10 without spin–orbit coupling or phonons, as the bare bands' conductivity masses, averaged over each edge's carriers at 300 K", "program": "The DFT code and BoltzTraP2 26.3.1", "known_error": "In our tests against HSE06 with spin–orbit coupling, r²SCAN's mean masses were 8% off for the electrons of 12 semiconductors and 13% off for the holes of nine, which were mostly too light."}, "notes": ["A carrier's mass is the harmonic mean over directions.", "The distance to the next band is the least at one k-point, among the states within 0.1 eV of the edge.", "Spin–orbit coupling on its heavy atoms can change the masses markedly.", "Coordinates of k are in the reciprocal axes of the conventional cell.", "The remaining notes are on the crystal's structure and ground state.", "The gap in r²SCAN+rVV10 is typically 20 to 30% too narrow, by our tests.", "With spin–orbit coupling a gap in r²SCAN+rVV10 is usually too narrow, so it needn't be nearer the real one than the gap without."], "values": {"electron_mass_mₑ": 0.47, "electron_masses_by_direction_mₑ": {"at 26° from [1−11]": 0.36, "at 30° from [11−1]": 0.53, "at 20° from [111]": 0.57}, "electron_density_of_states_mass_mₑ": 0.46, "effective_density_of_conduction_states_at_300_K_per_cm3": 7.9e+18, "conduction_bottom_at": "Γ", "distance_to_the_next_conduction_band_eV": 0.29, "hole_mass_mₑ": 2.5, "hole_masses_by_direction_mₑ": {"at 10° from a": 1.1, "at 27° from [111]": 4.3, "at 9° from [01−1]": 20}, "hole_density_of_states_mass_mₑ": 6.4, "effective_density_of_valence_states_at_300_K_per_cm3": 4.1e+20, "valence_top_at": "zone-boundary point k = (0, 0.5, −0.5)", "distance_to_the_next_valence_band_eV": 0.01}, "structure": {"cell": {"a": 4.708, "b": 6.605, "c": 11.038, "alpha": 105.23, "beta": 103.68, "gamma": 96.31}, "sites": [["Cs", "1a", 0, 0, 0], ["Cs", "2i", 0.1585, 0.6756, 0.3056], ["H", "2i", 0.4848, 0.5443, 0.5256], ["I", "1e", 0.5, 0.5, 0], ["I", "2i", 0.2659, 0.8617, 0.6899]], "relaxed_in": "r²SCAN+rVV10", "starting_structure": "a calculated one from the Alexandria database"}, "ground_state": {"method": "r²SCAN+rVV10", "program": "dft", "energy_above_hull_meV_per_atom": 49, "magnetic_order": "none"}, "run_times": {"this_property": ["r²SCAN+rVV10 single point with band energies, 5 runs (8 atoms, 32 k-points): from 8 s (bands at 100 k-points) to 21 s (bands at 306 k-points) on 16 vCPUs (Intel Xeon), summing to 67 s.", "r²SCAN+rVV10 single point with band energies (8 atoms, 32 k-points, bands at 1 k-point): 16 s on 4 vCPUs (Intel Xeon).", "BoltzTraP2, band interpolation and Boltzmann transport (8 atoms, 8 bands, 631 irreducible k-points): 9 s on 4 vCPUs (AMD EPYC).", "Together these used 20 vCPU-minutes."]}}